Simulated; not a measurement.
{"formula": "CsKAgP", "space_group": "P2_1/m", "property": "band gap", "method": {"name": "HSE06, without phonons or spin–orbit coupling, but for the values that name the coupling", "program": "dft", "known_error": "In our tests on 80 compounds of Cu or Ag, HSE06 missed the measured gap by 0.35 eV on average, and was usually too narrow."}, "notes": ["Coordinates of k are in the reciprocal axes of the conventional cell."], "values": {"band_gap_eV": 1.7, "gap_type": "indirect", "valence_top_at": "zone-boundary point k = (0, 0, 0.5)", "conduction_bottom_at": "Γ", "least_direct_gap_eV": 1.74, "least_direct_gap_at": "Γ", "band_gap_with_spin_orbit_eV": 1.7}, "structure": {"cell": {"a": 6.231, "b": 5.99, "c": 6.854, "beta": 106.67}, "sites": [["Cs", "2e", 0.4443, 0.25, 0.8154], ["K", "2e", 0.7995, 0.25, 0.4966], ["Ag", "2a", 0, 0, 0], ["P", "2e", 0.2126, 0.25, 0.2679]], "relaxed_in": "r²SCAN+rVV10", "starting_structure": "a calculated one from the Open Quantum Materials Database"}, "ground_state": {"method": "r²SCAN+rVV10", "program": "dft", "energy_above_hull_meV_per_atom": 9, "band_gap_eV": 1.32, "magnetic_order": "none"}, "notes_on_the_results": {"notes": ["Spin–orbit coupling doesn't change the gap in r²SCAN on this structure, and so is taken not to change HSE06's."]}, "run_times": {"this_property": ["HSE06 single point with band energies (8 atoms, 80 k-points, bands at 5 k-points): 33 s on 16 vCPUs (Intel Xeon).", "r²SCAN single point, 2 runs (8 atoms): 7 s (36 k-points) and 14 s (160 k-points) on 4 vCPUs (Intel Xeon).", "r²SCAN single point with band energies (8 atoms, 36 k-points, bands at 114 k-points): 10 s on 16 vCPUs (Intel Xeon).", "r²SCAN single point with band energies (8 atoms, 36 k-points, bands at 24 k-points): 10 s on 4 vCPUs (Intel Xeon).", "r²SCAN+SOC single point with band energies (8 atoms, 36 k-points, with a search for the band edges over many further k-points): 29 s on 16 vCPUs (Intel Xeon).", "Together these used 21 vCPU-minutes.", "Of these, the runs added for a study of the band edges with spin–orbit coupling (methods run: r²SCAN, r²SCAN+SOC) used 12 vCPU-minutes.", "A calculation may also rest on runs that weren't added for it."]}}